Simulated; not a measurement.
{"formula": "MnVO4", "space_group": "Cmcm", "property": "relaxed structure and formation energy", "method": {"name": "r²SCAN+U (U = 1.7 eV on Mn and 1 eV on V)", "program": "dft", "known_error": "On oxides and halides with a U in our tests, it missed measured formation enthalpies by 0.03 eV per atom and volumes by 1% on average. Its competing phases and elements may have used any of our builds. Put on one zero, their energies agreed within 0.13 meV per atom in nine of ten, but about one magnetic run in fifty ended in another state."}, "notes": ["A learned potential took the relaxation's first steps, and DFT finished it. No distortion of lower symmetry was looked for, except any that an order of spins or orbitals brings, so the crystal may be unstable against one.", "The hull is built from a list of measured and predicted phases of these elements, in the same method. Most of those were relaxed by a learned potential and then loosely by DFT, which in a few left the potential's cell as it was.", "The energies of the metals with a U, and of O₂, F₂ and Cl₂, each have a shift that is fitted to measured formation enthalpies.", "A label such as O1 counts that element's sites, in the structure's order.", "The formation energy is relative to Mn's fitted energy, V's fitted energy and O₂'s fitted energy.", "The relaxed crystal is itself among the listed phases, one from the Materials Project.", "Its gap is called direct or indirect in the zone of the magnetic cell, which is twice as large as the crystal's primitive cell and folds its bands.", "In our tests on oxides, the gap in r²SCAN with a U missed measured ones by 0.5 eV on average, and was about as often too wide as too narrow.", "r²SCAN+U can choose the wrong magnetic order, or give one to a crystal that really has none."], "caution": "Some of these results are doubtful; see the notes after them.", "values": {"formation_energy_eV_per_atom": -2.19, "energy_above_hull_meV_per_atom": 19, "band_gap_eV": 0.42, "gap_is_direct": false, "least_direct_gap_eV": 0.45, "density_g_per_cm3": 3.92, "volume_Å3_per_atom": 11.99, "magnetic_order": "antiferromagnetic", "kind_of_order_is_decided_in_this_method": true, "net_moment_μB_per_formula_unit": 0.0, "dimensions_of_bonding": 3, "is_polar": false, "nearest_neighbours_Å": {"V–O": 1.68, "Mn–O": 1.87}, "neighbours": {"Mn": "6 O (2 at 1.87 and 4 at 2.10 Å, the nearest two 180° apart) [MnO₆ octahedron, uneven bonds, angles 81 to 99°]", "V": "4 O (2 at 1.68 and 2 at 1.75 Å) [VO₄ tetrahedron]", "O1": "1 V at 1.68 Å and 1 Mn at 1.87 Å (V–O–Mn 134°)", "O2": "1 V at 1.75 Å and 2 Mn at 2.10 Å"}, "shortest_distances_of_other_pairs_Å": {"Mn–Mn": 3.17, "Mn–V": 3.27, "V–V": 3.98}, "lowest_mixture_of_other_formulas": [{"formula": "MnV2O6", "space_group": "C2/m", "share_of_atoms": 0.75, "formation_energy_eV_per_atom": -2.333, "structure_is_from": "the Materials Project"}, {"formula": "MnO2", "space_group": "P4_2/mnm", "share_of_atoms": 0.25, "formation_energy_eV_per_atom": -1.836, "structure_is_from": "the Materials Project"}], "energy_above_that_mixture_meV_per_atom": 19}, "structure": {"cell": {"a": 5.591, "b": 8.122, "c": 6.339}, "sites": [["Mn", "4a", 0, 0, 0], ["V", "4c", 0, 0.3521, 0.25], ["O", "8f", 0, 0.2286, 0.0365], ["O", "8g", 0.2425, 0.9739, 0.25]], "relaxed_in": "r²SCAN+U (U = 1.7 eV on Mn and 1 eV on V)", "before_relaxation": {"source": "a calculated one from the Materials Project", "space_group": "Cmcm", "cell": {"a": 5.676, "b": 8.303, "c": 6.457}, "sites": [["Mn", "4a", 0, 0, 0], ["V", "4c", 0, 0.3514, 0.25], ["O", "8f", 0, 0.2276, 0.0371], ["O", "8g", 0.2417, 0.973, 0.25]]}}, "notes_on_the_results": {"notes": ["Through its 6 O, Mn shares edges with 2 Mn, and corners with 6 V. Through its 4 O, V shares corners with 6 Mn.", "Another structure of this formula, one from the Materials Project in space group Imma, lies 13 meV per atom below the crystal. That structure has a formation energy of −2.203 eV per atom and 10.6 Å³ per atom, and is listed with 12 atoms in its primitive cell. On its own mesh of k-points, that structure's gap is 1.5 eV in r²SCAN+U (a full calculation may find another magnetic order, and a gap that differs by about 1 eV).", "Occupations of the d shells' natural orbitals, out of 1 for each spin, with U = 1.7 eV on Mn and 1 eV on V: Mn, majority 0.99 × 3, 0.97, 0.43 and minority 0.24, 0.15, 0.08 × 2, 0.04; V, majority 0.36, 0.34 × 2, 0.30, 0.28 and minority 0.36, 0.34, 0.33, 0.29, 0.27.", "The electrons with a U may settle in several states, and this is the lowest that a search found in this cell."]}, "run_times": {"relaxation_and_ground_state": ["The learned potential PET-OMat, first guess at the structure, which DFT may not use (12 atoms): 15 s on 4 vCPUs (Intel Xeon).", "r²SCAN+U single point, 10 runs (spin-polarised): from 9 s (24 atoms, 24 k-points, light settings) to 25 s (12 atoms, 288 k-points) on 4 vCPUs (AMD EPYC), summing to 2.2 min.", "r²SCAN+U single point, 10 runs (spin-polarised): from 9 s (12 atoms, 384 k-points) to 16 s (24 atoms, 72 k-points, light settings) on 16 vCPUs (AMD EPYC), summing to 2.0 min.", "r²SCAN+U search for the lowest filling of the orbitals, 2 runs (spin-polarised, light settings): 9 s (12 atoms, 3×3×3 k-mesh) and 13 s (24 atoms, 12 k-points) on 4 vCPUs (AMD EPYC).", "r²SCAN+U relaxation (12 atoms, 144 k-points, spin-polarised, 7 steps): 13 s on 16 vCPUs (AMD EPYC).", "r²SCAN+U single point with band energies, 3 runs (24 atoms, 144 k-points, spin-polarised): from 11 s (bands at 7 k-points) to 24 s (bands at 114 k-points) on 16 vCPUs (AMD EPYC), summing to 51 s.", "Together these used 61 vCPU-minutes."]}}